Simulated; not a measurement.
{"formula": "Sc4ZnGa", "space_group": "C2/m", "property": "plasma frequency and Fermi velocity", "method": {"name": "r²SCAN", "program": "The DFT code and BoltzTraP2 26.3.1", "known_error": "In our tests on 28 metals, its plasma frequencies missed the measured ones by 13% in the median and were mostly too high, most of all in the magnets Fe and FeSn, at 1.7 and 2.6 times the measured."}, "notes": ["BoltzTraP2 interpolated the bands from 608 irreducible k-points. The sums over the Fermi surface are at 300 K, without spin–orbit coupling. The plasma frequency is Drude's, unscreened. All electrons are taken to have one mean free path λ, which isn't calculated. Correlations that make electrons heavier are left out.", "These are the figures of the magnetic order that is given, and can change much with that order.", "The remaining notes are on the crystal's structure and ground state.", "r²SCAN can give a metal moments that are too large, or that the real one lacks, and can choose the wrong order."], "caution": "The crystal's structure or ground state is in some doubt; see the notes after the results.", "values": {"plasma_frequency_eV": 2.45, "rms_fermi_velocity_1e5_m_per_s": 3.08, "resistivity_times_mean_free_path_1e-16_ohm_m2": 27.3, "lowest_plasma_frequency_eV": 0.89, "highest_plasma_frequency_eV": 3.23, "resistivity_times_mean_free_path_along_best_axis_1e-16_ohm_m2": 16.8, "resistivity_times_mean_free_path_along_worst_axis_1e-16_ohm_m2": 153}, "structure": {"cell": {"a": 11.662, "b": 3.34, "c": 6.691, "beta": 106.66}, "sites": [["Sc", "4i", 0.3487, 0, 0.677], ["Sc", "4i", 0.3497, 0, 0.1721], ["Zn", "2a", 0, 0, 0], ["Ga", "2c", 0, 0, 0.5]], "relaxed_in": "r²SCAN", "starting_structure": "a calculated one from the Alexandria database"}, "ground_state": {"method": "r²SCAN", "program": "dft", "energy_above_hull_meV_per_atom": 58, "magnetic_order": "antiferromagnetic"}, "notes_on_the_results": {"notes": ["The plasma frequency is 3.23 eV along b, 2.60 at 2° from c and 0.89 at 2° from the normal to the bc plane, with a root mean square of 2.45. On their own k-mesh, these sums have 0.50 states per eV and atom at the Fermi level.", "The resistivity times λ is 16.8 × 10⁻¹⁶ Ω m² along b, 22.7 at 2° from c and 153 at 2° from the normal to the bc plane, with a harmonic mean of 27.3.", "The remaining notes are on the crystal's structure and ground state.", "Another structure of this formula, one built by analogy with a form of Sc₄TcGa, in space group P2_1/m, lies 53 meV per atom below the crystal."]}, "run_times": {"this_property": ["r²SCAN single point with band energies, 5 runs (12 atoms, 432 k-points, spin-polarised): from 21 s (bands at 88 k-points) to 79 s (bands at 608 k-points) on 16 vCPUs, summing to 4.3 min.", "BoltzTraP2, band interpolation and Boltzmann transport, 3 runs (12 atoms): from 4 s (14 bands, 88 irreducible k-points) to 5 s (16 bands, 608 irreducible k-points) on 4 vCPUs (Intel Xeon), summing to 13 s.", "Together these used 70 vCPU-minutes."]}}